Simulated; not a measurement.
{"formula": "CsAuSnSe3", "space_group": "C2/m", "property": "refractive index and optical absorption", "method": {"name": "r²SCAN+rVV10 by independent particles, moved to HSE06's gap, without excitons, local fields, phonons or spin–orbit coupling", "program": "dft", "known_error": "In our tests on 54 crystals with direct gaps over 1.2 eV, it missed the refractive index measured below the gap by 3% on average, while Abbe numbers were about a quarter too high, and absorption near the edge was often only half the measured."}, "notes": ["If p, d or f levels of Au form a band edge, spin–orbit coupling mixes them, which can brighten a weak or forbidden transition, though not one that parity forbids, and can shrink the spread between polarisations.", "The onsets share the error of HSE06's gap. In our tests on 150 semiconductors to which it gave 1 to 4 eV, HSE06 missed the measured gap by 0.3 eV on average, and was up to about 1 eV too narrow in ionic ones.", "The remaining notes are on the crystal's structure and ground state.", "The gap in r²SCAN+rVV10 is typically 20 to 30% too narrow, by our tests."], "caution": "Some of these results are doubtful; see the notes after them.", "structure": {"cell": {"a": 14.27, "b": 7.828, "c": 7.651, "beta": 111.13}, "sites": [["Cs", "4i", 0.1538, 0, 0.7642], ["Au", "4g", 0, 0.2109, 0], ["Sn", "4i", 0.4199, 0, 0.623], ["Se", "4i", 0.3866, 0, 0.2665], ["Se", "8j", 0.1419, 0.2215, 0.2926]], "relaxed_in": "r²SCAN+rVV10", "starting_structure": "a calculated one from the Alexandria database"}, "values": {"refractive_index_at_long_wavelengths": 2.43, "electronic_permittivity": 5.9, "refractive_index_at_589_nm": 2.72, "refractive_index_at_589_nm_by_polarisation": {"at 18° from a": 2.49, "at 39° from c": 2.65, "along b": 3.0}, "birefringence_at_long_wavelengths": 0.238, "birefringence_at_589_nm": 0.505, "abbe_number": null, "onset_of_direct_absorption_at_1_per_μm_eV": 1.93, "onset_above_band_gap_eV": 0.05, "onset_of_direct_absorption_at_10_per_μm_eV": 2.7, "direct_absorption_at_589_nm_per_μm": 2.4, "efficiency_of_an_ideal_solar_cell_0.5_μm_thick_by_direct_absorption_percent": 22.5}, "ground_state": {"method": "r²SCAN+rVV10", "program": "dft", "energy_above_hull_meV_per_atom": 18, "magnetic_order": "none"}, "notes_on_the_results": {"notes": ["Every transition is moved up by 0.55 eV, which makes the least direct gap 1.93 eV, as in HSE06. The band gap in HSE06 is 1.88 eV, and without phonons nothing is absorbed between the two.", "The transition across r²SCAN+rVV10's least direct gap, at Γ, is weak: its Kane energy 2|p|²/m is 0.99 eV, as a mean over polarisations. The first transition at that point whose mean Kane energy is 1 eV or more lies 0.85 eV higher.", "Some polarisation reaches 1 per μm at 1.93 eV, and at 2.73 eV all of them do, a spread of 0.80 eV. The first polarisation lies along b and the last at 49° from c, 90° apart.", "Up to 9 eV, the mean ε₂, smoothed by 0.1 eV, has a peak of 8.3 at 5.2 eV.", "Light of 589 nm lies above the direct gap, so the index there is the real part of a complex one, which we haven't tested and which can change fast with the wavelength. The mean index rises by 0.1490 from 656 to 486 nm, for an Abbe number of 11.5, which doesn't count, since the crystal absorbs at or near those wavelengths.", "Sunlight (AM1.5G) offers 17.4 mA/cm² above the band gap of 1.88 eV, of which a film 500 nm thick on a mirror, with no reflection at its front, absorbs 15.5. With only the radiative loss of a perfect absorber with that gap, a film's efficiency would be 22.5%."]}, "run_times": {"this_property": ["HSE06 single point with band energies (12 atoms, 48 k-points, bands at 5 k-points): 27 s on 32 vCPUs (AMD EPYC).", "r²SCAN+rVV10 single point with independent-particle optics (12 atoms, 48 k-points, 24-point k-mesh for the optics, 159 bands, k·p interpolation between the k-points): 69 s on 4 vCPUs (AMD EPYC).", "r²SCAN+rVV10 single point with independent-particle optics (12 atoms, 48 k-points, 1 k-point for the optics, 21 empty bands): 31 s on 4 vCPUs (AMD EPYC).", "Together these used 21 vCPU-minutes."]}}